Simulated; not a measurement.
{"formula": "CaRuSi", "space_group": "P4/nmm", "property": "optical response and colour of a metal", "method": {"name": "r²SCAN", "program": "dft", "known_error": "In our tests on 21 metals, its reflectance near 633 nm missed the measured one by 4 percentage points in the median, but by 19 to 28 in copper, TiN and AuAl₂, and in an earlier test by 38 in VN."}, "notes": ["The spectrum is that of independent particles, without local fields or spin–orbit coupling. The free electrons' damping isn't calculated, but taken as 0.1 eV. The transitions between bands are smeared by 0.1 eV, and their lifetimes, which would smooth peaks and dips, are left out.", "A reflectance is a flat surface's at normal incidence, and the colour is that of its mirror reflection in daylight. They and ε are means over polarisations. The film is free-standing and has that mean ε, and the sunlight is AM1.5G. The sphere is far smaller than the wavelength, and a value for a range is a mean over photon energy. The dip is the lowest clear local minimum from 390 to 750 nm, and its place is only rough.", "The lowest plasmon is taken as the first energy at which ε₁ rises through zero with an ε₂ under 2, or under 5 if that zero is sharp. The strongest peak of energy loss can lie far higher. Over 8 eV ε₁ often grazes zero, so the plasmon can be many eV wide, and another zero could have counted. Its energy hasn't been tested against measurement."], "structure": {"origin_choice": 2, "cell": {"a": 4.254, "c": 6.634}, "sites": [["Ca", "2c", 0.25, 0.25, 0.3199], ["Ru", "2a", 0.75, 0.25, 0], ["Si", "2c", 0.25, 0.25, 0.8329]], "relaxed_in": "r²SCAN", "starting_structure": "a calculated one, made by putting other elements into a structure from the Materials Project or the Crystallography Open Database and relaxing it with the learned potential PET-OMat"}, "values": {"unscreened_plasma_energy_of_free_electrons_eV": 2.46, "least_unscreened_plasma_energy_over_polarisations_eV": 1.47, "polarisation_of_plasmon_and_onset": "across c", "lowest_plasmon_eV": 16.36, "interband_onset_eV": 0.42, "reflectance_percent": {"450 nm": 35, "550 nm": 44, "633 nm": 39, "650 nm": 40}, "permittivity_at_633_nm": {"ε1": 4.8, "ε2": 11}, "dip_in_reflectance": {"wavelength_nm": 630, "reflectance_percent": 39}, "interband_ε2": {"0.5 eV": 2.2, "0.75 eV": 13, "1 eV": 42, "1.25 eV": 26, "1.5 eV": 17, "2 eV": 12, "3 eV": 9.4, "5 eV": 7.6}, "colour_CIELAB": {"L*": 71, "a*": -6, "b*": 7, "C*": 9}, "sunlight_absorbed_by_an_opaque_piece_percent": 52, "daylight_through_a_10_nm_film_percent": 34, "width_of_hyperbolic_range_eV": 0.09, "absorption_of_a_small_sphere_in_water_um2_per_um3": {"400 to 700 nm": 19, "700 to 1350 nm": 6.6}, "mean_interband_ε2_from_800_to_2500_nm": 22}, "ground_state": {"method": "r²SCAN", "program": "dft", "energy_above_hull_meV_per_atom": 0, "magnetic_order": "none"}, "notes_on_the_results": {"notes": ["The free electrons' plasma energy is 2.46 eV (2.8 across c and 1.5 along c). The plasmon is given for light polarised across c, where the crystal conducts best. That polarisation's ε₁ first rises through zero at 0.48 eV, but with an ε₂ of 8.9 that is too damped to count as a plasmon. The lowest zero that is sharp, or has little loss, is the plasmon at 16.36 eV.", "Up to 8 eV, the mean ε₂ of the transitions between bands has local peaks of 44 at 1.0 eV and 8.6 at 5.2 eV. For light polarised across c, the ε₂ of the transitions between bands first reaches 1 at 0.42 eV. A clear window, in which it stays under 1 just above the plasmon, is looked for only where the plasmon lies under 5 eV.", "At 633 nm, depending on the polarisation, it reflects 42% across c and 33% along c, a contrast of 9 points.", "Between 0.5 and 5 eV, a small sphere of it in water absorbs with its most prominent peak at 1.86 eV, where its cross-section for each volume is 17 μm² per μm³ and ε is −2.1 + 6.6i for the polarisation that absorbs most. By 5 eV that cross-section has risen further, to 47. The sphere's plasmon needs ε₁ near −3.5 and a small ε₂.", "From 0.33 eV to 0.42 eV the crystal is hyperbolic: ε₁ is negative for one polarisation and positive for another, and in both larger in size than ε₂. The loss matters least at 0.35 eV, where ε is −31 + 18i across c and 9.3 + 5.2i along c. Its lower end is set by the positive ε₁, and just beyond it ε is 5.6 + 6.5i along c. Its upper end is set by the negative ε₁, and just beyond it ε is −9.4 + 11i across c."]}, "run_times": {"this_property": ["r²SCAN single point with independent-particle optics (6 atoms, 490 k-points, 55 empty bands, k·p interpolation between the k-points): 6.1 min on 4 vCPUs (AMD EPYC)."]}}